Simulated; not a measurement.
{"case": "Al in place of Si at the interface of PtSi(001) on Si(001)", "method": "The results below are calculated by density functional theory, and not measured. Each follows the name of its functional. The learned potential PET-MAD relaxed 322 starting structures. From its lowest, undistorted sites and displacements of the best, r²SCAN in our DFT code (PAW, 500 eV, Gaussian smearing of 0.1 eV) relaxed 30 to 0.02 eV/Å on a shifted 2×2 k-mesh, and gave the listed sites' values on 4×4. The slab has a dipole correction. Its two ends are held, at the distance that PET-MAD's relaxation or else the clean cell gave, unless r²SCAN's stress across it was over 0.3 GPa and so reset that. HSE06, also in our DFT code, ran on the whole cell at r²SCAN's structures. Its value is its difference from r²SCAN on 2×2, added to r²SCAN's. Taking that on 2×2 with another shift instead moves the energies and shifts that are given by up to 0.03 eV. Band edges are the bulk crystal's in the same functional, placed in the cell by the potential at its atoms. A site has spin only where a moment is given. Nothing has spin–orbit coupling.", "check_against_measurements": "This method failed its check against measurements: r²SCAN missed 14 segregation and partition energies at silicides and germanides by 0.46 eV (root mean square), against 0.28 eV for guessing zero, though nearly all of those rest on one study each and about half weren't at equilibrium. Its shifts at the lowest site missed 22 measured changes in the effective barrier, mostly at unknown densities of dopant, by 0.26 eV, against 0.29 eV for guessing no change, and had the right sign for only 11 of the 15 that were 0.1 eV or more. No measurement tested the segregation energy from the semiconductor's interior, which site is lowest, the barriers themselves, or any value in HSE06 or at the lower density.", "numerical_checks": "In 24 cases at contacts, r²SCAN single points in VASP came within 0.08 eV of our DFT code's for one segregation energy each and any shift, and a finer k-mesh moved those by up to 0.04 eV. A longer search found no lower site for that energy but for a form of Se in Si that only a dense sheet can take. A slab thinner by a fifth moved four dopants' energies at one contact by up to 0.07 eV from the semiconductor's interior and 0.13 eV from the metal's.", "limits": "This is one ordered interface at 0 K, with one dopant atom in each cell. It has no steps, dislocations, vacancies, clusters or second phases, which can dominate a real sample, and nothing tests whether so much of the dopant would dissolve.", "interface": "Calculated figures here are r²SCAN's, unless another method is named. PtSi (MnP type, space group Pnma, with a = 5.61, b = 3.61 and c = 5.95 Å before straining) is laid with its (001) face on Si(001), and its [0 1 0] direction along the semiconductor's [1 0 0]. The semiconductor has r²SCAN's own lattice, and the contact is strained to fit it, by +0.5% along that direction and −3.0% across it. That leaves it under a mean compression of 2.9 GPa, which a relaxed film lacks. That stress raises a dopant's energy inside the contact by about 0.09 eV for each 5 Å³ that it adds, and does the opposite for one that shrinks the crystal. This orientation was picked because it fits a small cell, and needn't be the one in which a real film grows. Inside the contact, atoms have relaxed 0.07 Å (root mean square) off the strained crystal's sites. The Si ends in a plane of 8 Si, with 2 bonds between those atoms. The next plane has 2 Si, and the one over it 6 Si. The bonds from the semiconductor to the contact, up to 1.2 times the sum of the covalent radii, are 10 Si–Si of 2.32 to 2.49 Å and 2 Si–Pt of 2.44 Å. The contact lacks 1 Pt, whose site 2.6 Å over the boundary is empty. The slab has 29 Å of the semiconductor under 15 Å of the contact. The contact's far face is held on the strained crystal's sites, and is bare. Hydrogen closes every bond of the semiconductor's far face. The learned potential PET-MAD searched over where each crystal ends and how the two lie, with single atoms of Pt and Si added or removed, and r²SCAN relaxed 10 of its lowest structures. The lowest of those was taken. Short anneals with that potential then found no lower arrangement of the same atoms. The search may have missed a lower structure, and kept only abrupt ones, so any mixing or further reaction of the two crystals is left out. The structure wasn't compared with a measured one.", "definitions": "The segregation energy is that of the cell with Al on the lowest site found at the interface, less that with it on the lowest found in one side's interior, both in place of Si. It is negative where the dopant prefers the interface, which reaches from about 3.7 Å under the boundary to 3.6 Å over it. The boundary is the height at which Si, below, meets PtSi. The energies in sites count from that lowest site at the interface. Every cell is neutral and has one dopant, so in an interior too the dopants form a sheet. Its carriers can pass to the other side, 1 to 2 nm away, so that reference isn't a bulk crystal's at a set Fermi level. The shift is the doped cell's barrier for electrons less the clean cell's, from the electrostatic potential at the deep atoms of each side, so that it includes any band bending in the first 1 to 2 nm. The barrier for holes changes by as much the other way. A barrier lies between the Fermi level and a band edge of bulk Si, and is negative where the Fermi level is in that band. Al was also tried in place of Pt or as an interstitial, with DFT only where the potential put that near the lowest. Sites that replace different atoms are compared at the chemical potentials that the crystals Si and PtSi set.", "warnings": ["There is no value at a lower density, so how far the results are from a lone dopant's is untested.", "Some of these results are doubtful; see the notes after them."], "dopant_density_in_1e14_per_cm2": 0.84, "segregation_energy_eV": {"from the interior of Si": {"r2SCAN": -2.02, "HSE06": -2.23}, "from the interior of PtSi": {"r2SCAN": 0.13, "HSE06": 0.18}}, "electron_barrier_shift_eV": {"r2SCAN": -0.09, "HSE06": -0.15}, "lowest_site_at_the_interface": {"relaxed_in": "r2SCAN", "place": "the fourth atomic layer of PtSi", "sort": "in place of Si", "height_over_the_boundary_A": 3.0, "neighbours": "6 Pt at 2.50 to 2.67 Å", "replaces_atom": 212}, "partition_energy_eV": {"inside PtSi less inside Si": {"r2SCAN": -2.14, "HSE06": -2.4}}, "barriers_eV": {"r2SCAN": {"clean": {"for electrons": 0.75, "for holes": 0.03}, "doped": {"for electrons": 0.66, "for holes": 0.12}}, "HSE06": {"clean": {"for electrons": 1.0, "for holes": 0.15}, "doped": {"for electrons": 0.85, "for holes": 0.3}}}, "sites": [{"relaxed_in": "r2SCAN", "place": "the interior of Si", "sort": "in place of Si", "height_over_the_boundary_A": -15.6, "neighbours": "4 Si at 2.42 to 2.43 Å", "replaces_atom": 83, "counts_as_the_interface": false, "energy_eV": {"r2SCAN": 2.02, "HSE06": 2.23}}, {"relaxed_in": "r2SCAN", "place": "the seventh atomic layer of Si", "sort": "in place of Si", "height_over_the_boundary_A": -8.8, "neighbours": "4 Si at 2.42 to 2.43 Å", "replaces_atom": 115, "counts_as_the_interface": false, "energy_eV": {"r2SCAN": 2.01}}, {"relaxed_in": "r2SCAN", "place": "the third atomic layer of Si", "sort": "in place of Si", "height_over_the_boundary_A": -3.2, "neighbours": "4 Si at 2.43 to 2.49 Å", "replaces_atom": 180, "counts_as_the_interface": true, "energy_eV": {"r2SCAN": 1.61, "HSE06": 1.7}, "electron_barrier_shift_eV": {"r2SCAN": 0.04, "HSE06": 0.15}}, {"relaxed_in": "r2SCAN", "place": "the first atomic layer of Si", "sort": "in place of Si", "height_over_the_boundary_A": -0.3, "neighbours": "4 Si at 2.51 to 2.56 Å and 2 Pt at 2.82 to 3.03 Å", "replaces_atom": 192, "counts_as_the_interface": true, "energy_eV": {"r2SCAN": 0.82}, "electron_barrier_shift_eV": {"r2SCAN": 0.04}}, {"relaxed_in": "r2SCAN", "place": "the second atomic layer of PtSi", "sort": "in place of Si", "height_over_the_boundary_A": 1.2, "neighbours": "4 Pt at 2.48 to 2.85 Å and 2 Si at 2.58 to 2.72 Å", "replaces_atom": 227, "counts_as_the_interface": true, "energy_eV": {"r2SCAN": 0.27}, "electron_barrier_shift_eV": {"r2SCAN": 0.01}}, {"relaxed_in": "r2SCAN", "place": "the fourth atomic layer of PtSi", "sort": "in place of Si", "height_over_the_boundary_A": 2.9, "neighbours": "5 Pt at 2.45 to 2.82 Å", "replaces_atom": 219, "counts_as_the_interface": true, "energy_eV": {"r2SCAN": 0.02, "HSE06": -0.01}, "electron_barrier_shift_eV": {"r2SCAN": -0.09, "HSE06": -0.15}}, {"relaxed_in": "r2SCAN", "place": "the fourth atomic layer of PtSi", "sort": "in place of Si", "height_over_the_boundary_A": 2.9, "neighbours": "6 Pt at 2.48 to 2.80 Å", "replaces_atom": 204, "largest_move_of_another_atom_A": 0.6, "counts_as_the_interface": true, "energy_eV": {"r2SCAN": 0.18}, "electron_barrier_shift_eV": {"r2SCAN": 0.01}}, {"relaxed_in": "r2SCAN", "place": "the fourth atomic layer of PtSi", "sort": "in place of Si", "height_over_the_boundary_A": 3.0, "neighbours": "6 Pt at 2.50 to 2.67 Å", "replaces_atom": 212, "counts_as_the_interface": true, "energy_eV": {"r2SCAN": 0.0, "HSE06": 0.0}, "electron_barrier_shift_eV": {"r2SCAN": -0.09, "HSE06": -0.15}}, {"relaxed_in": "r2SCAN", "place": "the interior of PtSi", "sort": "in place of Si", "height_over_the_boundary_A": 7.2, "neighbours": "6 Pt at 2.50 to 2.69 Å", "replaces_atom": 282, "counts_as_the_interface": false, "energy_eV": {"r2SCAN": -0.1}}, {"relaxed_in": "r2SCAN", "place": "the interior of PtSi", "sort": "in place of Si", "height_over_the_boundary_A": 9.2, "neighbours": "6 Pt at 2.49 to 2.70 Å", "replaces_atom": 294, "counts_as_the_interface": false, "energy_eV": {"r2SCAN": -0.13, "HSE06": -0.18}}], "change_in_an_electrons_potential_energy": {"about": "In r²SCAN, with the dopant on that lowest site: the median over the other atoms in slices of 4 Å, against the deep atoms of Si.", "height_over_the_boundary_A": [-29, -27, -22, -18, -14, -10, -6, -2, 2, 6, 10, 14], "eV": [0.0, 0.0, 0.0, 0.0, 0.0, 0.0, -0.01, 0.01, 0.08, 0.08, 0.09, 0.09]}, "structures": {"about": "Cartesian positions in Å, both relaxed in r²SCAN. The doped one has the lowest site at the interface, and began from PET-MAD's relaxed structure. Atoms count from 1.", "cell": [[7.6993, 7.6993, 0.0], [-7.6993, 7.6993, 0.0], [0.0, 0.0, 58.7705]], "boundary_z": 37.02, "held_atoms": [1, 2, 9, 10, 17, 18, 25, 26, 33, 34, 41, 42, 49, 50, 57, 58, 65, 66, 67, 68, 69, 70, 71, 72, 73, 74, 75, 76, 77, 78, 79, 80, 245, 246, 247, 248, 258, 259, 260, 261, 271, 272, 273, 274, 284, 285, 286, 287, 297, 298, 299, 300, 310, 311, 312, 313], "clean": ["Si 7.388 7.701 7.873", "Si 0.037 1.927 9.159", "Si -5.742 5.777 10.518", "Si -5.779 7.702 11.878", "Si 3.845 11.553 13.239", "Si -3.850 5.779 14.600", "Si -1.925 1.930 15.961", "Si -1.925 3.855 17.322", "Si -0.311 3.851 7.873", "Si 0.037 5.776 9.159", "Si -5.742 9.627 10.518", "Si 1.921 3.853 11.878", "Si -3.854 7.703 13.239", "Si -3.850 9.629 14.600", "Si -1.925 5.780 15.960", "Si -1.925 7.705 17.322", "Si 3.539 11.551 7.873", "Si -3.813 5.776 9.159", "Si -1.892 1.928 10.518", "Si -1.929 3.853 11.878", "Si 7.695 7.703 13.239", "Si -0.001 1.929 14.599", "Si -5.775 5.780 15.960", "Si -5.775 7.705 17.321", "Si -4.161 7.701 7.873", "Si -3.813 9.626 9.159", "Si -1.892 5.777 10.518", "Si -1.929 7.702 11.878", "Si -0.004 3.854 13.239", "Si 0.000 5.779 14.599", "Si 1.924 1.930 15.960", "Si 1.924 3.855 17.322", "Si 3.538 3.851 7.873", "Si 3.886 5.776 9.159", "Si -1.892 9.627 10.518", "Si -1.929 11.552 11.878", "Si -0.004 7.703 13.239", "Si -0.001 9.629 14.599", "Si 1.924 5.780 15.961", "Si 1.924 7.705 17.322", "Si 3.538 7.701 7.873", "Si 3.886 9.626 9.159", "Si -1.892 13.477 10.518", "Si 5.770 7.702 11.878", "Si -0.004 11.553 13.239", "Si -0.001 13.478 14.599", "Si 1.924 9.629 15.960", "Si 1.924 11.555 17.322", "Si -0.311 7.701 7.873", "Si 0.037 9.626 9.159", "Si 1.957 5.777 10.518", "Si 1.921 7.703 11.878", "Si 3.845 3.854 13.239", "Si 3.849 5.779 14.600", "Si -1.925 9.629 15.961", "Si -1.925 11.555 17.322", "Si -0.311 11.551 7.873", "Si 0.037 13.476 9.159", "Si 1.957 9.627 10.518", "Si 1.921 11.552 11.878", "Si 3.845 7.703 13.239", "Si 3.849 9.629 14.600", "Si 5.774 5.780 15.960", "Si 5.774 7.705 17.322", "H 5.915 7.701 7.670", "H -7.444 7.701 6.500", "H 0.256 3.851 6.500", "H -1.784 3.851 7.670", "H -3.594 3.851 6.500", "H 2.065 11.551 7.670", "H -3.594 7.701 6.500", "H -5.634 7.701 7.670", "H 2.065 3.851 7.670", "H -3.594 11.551 6.500", "H 4.105 7.701 6.500", "H 2.065 7.701 7.670", "H 0.256 7.701 6.500", "H -1.784 7.701 7.670", "H 0.256 11.551 6.500", "H -1.784 11.551 7.670", "Si 0.000 0.006 18.683", "Si 0.000 1.931 20.044", "Si -5.773 5.782 21.406", "Si -5.771 7.707 22.766", "Si -3.847 3.858 24.129", "Si -3.846 5.784 25.489", "Si -1.915 1.934 26.848", "Si -1.909 3.861 28.206", "Si 0.001 15.401 29.560", "Si 0.000 3.856 18.683", "Si 0.001 5.781 20.044", "Si 1.926 1.932 21.404", "Si 1.927 3.857 22.764", "Si -3.847 7.709 24.129", "Si -3.844 9.634 25.490", "Si -1.916 5.784 26.846", "Si -1.918 7.703 28.215", "Si 0.007 3.853 29.586", "Si -3.850 3.856 18.682", "Si -3.849 5.780 20.043", "Si -1.924 1.932 21.406", "Si -1.923 3.858 22.767", "Si 0.003 0.008 24.125", "Si 0.005 1.933 25.485", "Si -5.773 5.782 26.847", "Si -5.772 7.709 28.203", "Si 3.857 11.541 29.546", "Si -3.850 7.705 18.682", "Si -3.849 9.631 20.043", "Si -1.925 5.781 21.404", "Si -1.924 7.706 22.765", "Si 0.003 3.859 24.126", "Si 0.006 5.784 25.487", "Si 1.930 1.936 26.847", "Si 1.927 3.855 28.216", "Si -3.851 7.690 29.564", "Si 3.850 3.856 18.683", "Si 3.850 5.782 20.043", "Si -1.925 9.632 21.405", "Si -1.925 11.558 22.765", "Si 0.000 7.708 24.125", "Si -0.004 9.632 25.486", "Si 1.925 5.785 26.858", "Si 1.925 7.717 28.214", "Si 3.853 3.867 29.574", "Si 3.849 7.706 18.683", "Si 3.850 9.631 20.044", "Si 5.774 5.783 21.405", "Si 5.774 7.708 22.768", "Si -0.002 11.558 24.127", "Si 0.000 13.483 25.488", "Si 1.916 9.636 26.847", "Si 1.917 11.558 28.210", "Si 3.849 7.732 29.575", "Si 0.000 7.706 18.683", "Si 0.000 9.631 20.044", "Si 1.926 5.783 21.405", "Si 1.926 7.709 22.766", "Si 3.850 3.858 24.127", "Si 3.846 5.782 25.489", "Si -1.922 9.635 26.859", "Si -1.921 11.568 28.214", "Si 0.005 7.715 29.582", "Si 0.000 11.556 18.683", "Si 0.001 13.481 20.045", "Si 1.926 9.633 21.405", "Si 1.926 11.557 22.768", "Si 3.849 7.710 24.131", "Si 3.851 9.636 25.495", "Si 5.770 5.785 26.845", "Si 5.772 7.707 28.208", "Si -0.003 11.584 29.586", "Si -0.026 1.907 30.930", "Si 1.952 13.450 32.328", "Si -5.702 7.692 33.640", "Si -3.805 3.866 35.079", "Si -3.688 5.878 36.308", "Si 0.020 5.785 30.943", "Si -5.782 9.588 32.236", "Si 1.932 3.808 33.561", "Si -3.766 7.810 35.014", "Si -3.224 9.709 36.348", "Si -3.864 5.743 30.907", "Si 5.778 9.621 32.353", "Si -1.896 3.865 33.688", "Si -7.620 7.648 34.977", "Si 0.213 1.956 36.176", "Si -3.842 9.621 30.907", "Si -1.943 5.735 32.245", "Si -1.926 7.652 33.565", "Si 0.083 3.948 34.993", "Si 0.628 5.841 36.339", "Si 3.851 5.810 30.923", "Si -1.924 9.634 32.275", "Si -1.957 11.607 33.585", "Si -0.029 7.664 34.933", "Si -0.787 9.536 36.165", "Si 3.867 9.655 30.955", "Si 5.760 5.849 32.297", "Si 5.735 7.719 33.777", "Si -0.129 11.524 35.057", "Si -0.045 13.456 36.441", "Si 0.006 9.655 30.932", "Si 1.953 5.812 32.312", "Si 1.931 7.794 33.654", "Si 3.827 3.830 34.933", "Si 3.072 5.700 36.180", "Si 0.013 13.511 30.965", "Si 1.931 9.691 32.297", "Si 1.902 11.555 33.764", "Si 3.755 7.747 35.186", "Si 3.790 9.749 36.647", "Pt 0.093 6.270 38.673", "Pt 3.129 5.503 41.977", "Pt -2.775 11.153 42.594", "Pt 1.738 3.977 39.508", "Si 2.109 6.350 39.981", "Si 3.740 4.859 38.265", "Si -4.591 10.529 41.111", "Pt -3.806 10.092 38.690", "Pt -0.753 9.310 41.949", "Pt 1.087 7.320 42.585", "Pt -2.132 7.778 39.494", "Si -1.748 10.164 39.949", "Si -0.088 8.738 38.258", "Si -0.755 6.728 41.108", "Si 6.038 9.318 37.501", "Pt -2.739 3.463 39.058", "Pt 0.606 2.972 42.001", "Pt -5.290 8.627 42.569", "Pt -0.483 1.854 39.667", "Si -0.611 4.237 40.066", "Si 1.564 1.822 38.108", "Si -7.222 8.011 41.266", "Si 2.033 13.358 37.536", "Pt -6.547 7.315 39.065", "Pt -3.389 6.690 41.875", "Pt -1.451 4.789 42.484", "Si -4.453 7.938 39.997", "Si -2.215 5.683 38.151", "Si -3.489 4.249 41.149", "Pt 2.264 8.470 38.983", "Pt 5.771 8.152 41.946", "Pt -0.234 13.695 42.609", "Pt 4.494 6.758 39.697", "Si 4.357 9.133 40.195", "Si 6.459 7.060 38.195", "Si -2.095 13.064 41.233", "Pt -1.598 12.302 38.996", "Pt 1.892 11.986 41.955", "Pt 3.638 9.868 42.587", "Pt 0.654 10.643 39.713", "Si 0.496 13.011 40.188", "Si 2.595 11.126 38.342", "Si 1.773 9.237 41.227", "Si 1.165 4.891 43.258", "Pt -0.154 6.008 44.914", "Pt 3.211 5.586 47.955", "Pt -2.737 11.175 48.561", "Pt 1.944 4.250 45.627", "Si 1.220 4.907 49.340", "Si 1.852 6.658 46.273", "Si 3.841 4.803 44.258", "Si -4.641 10.587 47.260", "Pt -0.097 6.026 50.924", "Pt 1.828 4.101 51.614", "Si 1.853 6.643 52.270", "Si 3.778 4.718 50.268", "Si -2.737 8.671 43.203", "Pt -3.993 9.844 44.934", "Pt -0.635 9.436 47.956", "Pt 1.109 7.326 48.557", "Pt -1.909 8.081 45.610", "Si -2.631 8.755 49.337", "Si -2.002 10.489 46.275", "Si -0.016 8.648 44.250", "Si -0.800 6.741 47.256", "Pt -3.946 9.876 50.924", "Pt -2.021 7.951 51.614", "Si -1.996 10.492 52.270", "Si -0.071 8.567 50.268", "Si -1.404 2.366 43.216", "Pt -2.714 3.455 44.885", "Pt 0.645 3.017 47.959", "Pt -5.308 8.605 48.561", "Pt -0.613 1.698 45.609", "Si -1.346 2.341 49.339", "Si -0.722 4.101 46.263", "Si 1.294 2.256 44.241", "Si -7.219 8.039 47.262", "Pt -2.663 3.460 50.924", "Pt -0.738 1.535 51.614", "Si -0.713 4.076 52.270", "Si 1.212 2.151 50.268", "Si -5.297 6.191 43.237", "Pt -6.585 7.283 44.915", "Pt -3.208 6.861 47.957", "Pt -1.457 4.755 48.557", "Pt -4.468 5.541 45.592", "Si -5.197 6.188 49.341", "Si -4.574 7.943 46.271", "Si -2.571 6.098 44.188", "Si -3.363 4.194 47.247", "Pt -6.513 7.309 50.924", "Pt -4.588 5.385 51.614", "Si -4.563 7.926 52.270", "Si -2.638 6.001 50.268", "Si 3.737 7.454 43.221", "Pt 2.404 8.555 44.925", "Pt 5.777 8.159 47.954", "Pt -0.178 13.740 48.551", "Pt 4.525 6.826 45.604", "Si 3.786 7.479 49.333", "Si 4.422 9.238 46.248", "Si 6.399 7.413 44.230", "Si -2.083 13.161 47.250", "Pt 2.470 8.593 50.924", "Pt 4.395 6.668 51.614", "Si 4.420 9.209 52.270", "Si 6.345 7.284 50.268", "Si -0.152 11.267 43.215", "Pt -1.460 12.380 44.933", "Pt 1.931 12.009 47.949", "Pt 3.676 9.900 48.542", "Pt 0.671 10.666 45.599", "Si -0.060 11.325 49.337", "Si 0.550 13.070 46.258", "Si 2.553 11.247 44.225", "Si 1.770 9.313 47.250", "Pt -1.380 12.442 50.924", "Pt 0.545 10.517 51.614", "Si 0.570 13.059 52.270", "Si 2.495 11.134 50.268"], "doped": ["Si 7.388 7.701 7.884", "Si 0.037 1.927 9.170", "Si -5.741 5.788 10.530", "Si -5.773 7.716 11.890", "Si 3.852 11.575 13.251", "Si -3.840 5.803 14.613", "Si -1.914 1.963 15.974", "Si -1.910 3.891 17.335", "Si -0.311 3.851 7.884", "Si 0.037 5.776 9.170", "Si -5.741 9.638 10.530", "Si 1.926 3.866 11.890", "Si -3.847 7.725 13.251", "Si -3.840 9.653 14.613", "Si -1.914 5.812 15.974", "Si -1.910 7.740 17.336", "Si 3.539 11.551 7.884", "Si -3.813 5.776 9.170", "Si -1.891 1.938 10.530", "Si -1.923 3.866 11.890", "Si 7.702 7.725 13.251", "Si 0.010 1.954 14.612", "Si -5.763 5.812 15.974", "Si -5.760 7.740 17.336", "Si -4.161 7.701 7.884", "Si -3.813 9.626 9.170", "Si -1.891 5.788 10.530", "Si -1.923 7.716 11.890", "Si 0.003 3.875 13.251", "Si 0.010 5.803 14.612", "Si 1.936 1.963 15.974", "Si 1.939 3.891 17.336", "Si 3.538 3.851 7.884", "Si 3.886 5.776 9.170", "Si -1.891 9.638 10.530", "Si -1.923 11.566 11.890", "Si 0.003 7.725 13.251", "Si 0.010 9.653 14.612", "Si 1.936 5.812 15.974", "Si 1.939 7.741 17.336", "Si 3.538 7.701 7.884", "Si 3.886 9.626 9.170", "Si -1.891 13.487 10.530", "Si 5.776 7.716 11.890", "Si 0.002 11.575 13.251", "Si 0.010 13.503 14.613", "Si 1.936 9.662 15.974", "Si 1.939 11.590 17.336", "Si -0.311 7.701 7.884", "Si 0.037 9.626 9.170", "Si 1.959 5.788 10.530", "Si 1.926 7.716 11.890", "Si 3.852 3.875 13.251", "Si 3.859 5.803 14.613", "Si -1.914 9.662 15.974", "Si -1.910 11.590 17.336", "Si -0.311 11.551 7.884", "Si 0.037 13.476 9.170", "Si 1.959 9.638 10.530", "Si 1.926 11.566 11.890", "Si 3.852 7.725 13.251", "Si 3.859 9.653 14.613", "Si 5.785 5.813 15.974", "Si 5.789 7.740 17.336", "H 5.915 7.701 7.681", "H -7.444 7.701 6.511", "H 0.256 3.851 6.511", "H -1.784 3.851 7.681", "H -3.594 3.851 6.511", "H 2.065 11.551 7.681", "H -3.594 7.701 6.511", "H -5.634 7.701 7.681", "H 2.065 3.851 7.681", "H -3.594 11.551 6.511", "H 4.105 7.701 6.511", "H 2.065 7.701 7.681", "H 0.256 7.701 6.511", "H -1.784 7.701 7.681", "H 0.256 11.551 6.511", "H -1.784 11.551 7.681", "Si 0.016 0.050 18.697", "Si 0.019 1.977 20.059", "Si -5.753 5.836 21.421", "Si -5.748 7.764 22.781", "Si -3.823 3.924 24.144", "Si -3.818 5.852 25.505", "Si -1.889 2.011 26.863", "Si -1.880 3.939 28.222", "Si 0.031 15.485 29.571", "Si 0.016 3.900 18.697", "Si 0.020 5.828 20.059", "Si 1.946 1.986 21.419", "Si 1.950 3.914 22.780", "Si -3.822 7.774 24.144", "Si -3.817 9.702 25.505", "Si -1.888 5.861 26.863", "Si -1.887 7.782 28.232", "Si 0.039 3.935 29.598", "Si -3.834 3.899 18.697", "Si -3.830 5.827 20.058", "Si -1.904 1.987 21.421", "Si -1.900 3.915 22.782", "Si 0.027 0.074 24.142", "Si 0.033 2.002 25.501", "Si -5.742 5.861 26.867", "Si -5.736 7.791 28.225", "Si 3.887 11.630 29.562", "Si -3.834 7.749 18.697", "Si -3.830 9.677 20.058", "Si -1.904 5.836 21.419", "Si -1.901 7.763 22.780", "Si 0.028 3.925 24.142", "Si 0.034 5.852 25.504", "Si 1.959 2.011 26.863", "Si 1.960 3.932 28.233", "Si -3.811 7.785 29.592", "Si 3.865 3.900 18.697", "Si 3.869 5.828 20.058", "Si -1.904 9.687 21.421", "Si -1.901 11.616 22.782", "Si 0.025 7.773 24.141", "Si 0.023 9.699 25.503", "Si 1.953 5.861 26.876", "Si 1.958 7.797 28.232", "Si 3.889 3.955 29.593", "Si 3.865 7.750 18.697", "Si 3.869 9.678 20.059", "Si 5.795 5.838 21.421", "Si 5.797 7.765 22.784", "Si 0.023 11.625 24.146", "Si 0.028 13.554 25.508", "Si 1.946 9.712 26.864", "Si 1.947 11.637 28.228", "Si 3.879 7.822 29.600", "Si 0.016 7.750 18.697", "Si 0.019 9.678 20.059", "Si 1.946 5.837 21.420", "Si 1.949 7.766 22.782", "Si 3.874 3.924 24.143", "Si 3.872 5.850 25.505", "Si -1.895 9.710 26.875", "Si -1.890 11.646 28.231", "Si 0.038 7.805 29.598", "Si 0.016 11.600 18.698", "Si 0.019 13.528 20.059", "Si 1.945 9.688 21.421", "Si 1.948 11.615 22.784", "Si 3.873 7.775 24.147", "Si 3.877 9.705 25.509", "Si 5.797 5.863 26.864", "Si 5.798 7.790 28.226", "Si 0.027 11.669 29.605", "Si 0.011 1.989 30.941", "Si 1.974 13.548 32.340", "Si -5.662 7.790 33.649", "Si -3.763 3.972 35.031", "Si -3.600 5.947 36.292", "Si 0.059 5.873 30.947", "Si -5.742 9.683 32.245", "Si 1.977 3.903 33.565", "Si -3.725 7.891 35.020", "Si -3.203 9.779 36.359", "Si -3.834 5.834 30.924", "Si 5.812 9.708 32.358", "Si -1.847 3.960 33.668", "Si -7.583 7.795 34.976", "Si 0.241 2.085 36.179", "Si -3.790 9.723 30.941", "Si -1.901 5.836 32.244", "Si -1.883 7.746 33.577", "Si 0.124 4.062 34.982", "Si 0.656 5.937 36.337", "Si 3.890 5.897 30.946", "Si -1.869 9.750 32.327", "Si -1.892 11.730 33.669", "Si 0.011 7.773 34.945", "Si -0.764 9.629 36.202", "Si 3.891 9.752 30.978", "Si 5.797 5.943 32.331", "Si 5.760 7.820 33.799", "Si -0.072 11.675 35.205", "Si 0.003 13.741 36.568", "Si 0.040 9.745 30.956", "Si 1.988 5.907 32.323", "Si 1.970 7.885 33.671", "Si 3.858 3.917 34.956", "Si 3.097 5.773 36.215", "Si 0.038 13.601 30.981", "Si 1.955 9.795 32.332", "Si 1.913 11.675 33.798", "Si 3.782 7.833 35.223", "Si 3.764 9.890 36.588", "Pt 0.094 6.283 38.655", "Pt 3.113 5.464 41.989", "Pt -2.785 11.119 42.593", "Pt 1.757 3.949 39.520", "Si 2.034 6.305 40.039", "Si 3.716 4.850 38.291", "Si -4.607 10.493 41.112", "Pt -3.810 10.056 38.700", "Pt -0.756 9.280 41.955", "Pt 1.100 7.308 42.601", "Pt -2.135 7.761 39.503", "Si -1.782 10.152 39.986", "Si -0.124 8.735 38.277", "Si -0.750 6.713 41.117", "Si 6.018 9.471 37.428", "Pt -2.821 3.394 38.976", "Pt 0.554 2.896 41.967", "Pt -5.299 8.593 42.534", "Pt -0.576 1.661 39.656", "Al -0.678 4.192 40.020", "Si 1.524 1.846 38.144", "Si -7.226 7.935 41.245", "Si 2.156 13.340 37.528", "Pt -6.526 7.239 38.982", "Pt -3.428 6.639 41.850", "Pt -1.444 4.786 42.506", "Si -4.461 7.889 39.954", "Si -2.175 5.638 38.140", "Si -3.468 4.211 41.116", "Pt 2.204 8.415 39.060", "Pt 5.731 8.115 41.964", "Pt -0.234 13.682 42.617", "Pt 4.450 6.742 39.716", "Si 4.314 9.119 40.206", "Si 6.277 7.258 38.215", "Si -2.115 13.066 41.272", "Pt -1.616 12.291 39.073", "Pt 1.892 11.963 41.956", "Pt 3.643 9.866 42.597", "Pt 0.632 10.627 39.712", "Si 0.490 12.986 40.204", "Si 2.513 11.109 38.295", "Si 1.754 9.248 41.261", "Si 1.111 4.838 43.218", "Pt -0.151 5.990 44.914", "Pt 3.194 5.565 47.955", "Pt -2.746 11.168 48.552", "Pt 1.921 4.213 45.611", "Si 1.207 4.894 49.338", "Si 1.843 6.635 46.267", "Si 3.828 4.768 44.261", "Si -4.653 10.577 47.250", "Pt -0.097 6.026 50.924", "Pt 1.828 4.101 51.614", "Si 1.853 6.643 52.271", "Si 3.778 4.718 50.268", "Si -2.757 8.630 43.188", "Pt -4.008 9.819 44.915", "Pt -0.650 9.422 47.951", "Pt 1.104 7.320 48.555", "Pt -1.919 8.062 45.603", "Si -2.641 8.743 49.335", "Si -2.016 10.473 46.263", "Si -0.021 8.634 44.257", "Si -0.805 6.731 47.252", "Pt -3.946 9.876 50.924", "Pt -2.021 7.951 51.614", "Si -1.996 10.492 52.271", "Si -0.071 8.567 50.268", "Si -1.434 2.351 43.208", "Pt -2.713 3.450 44.896", "Pt 0.629 2.995 47.960", "Pt -5.307 8.602 48.561", "Pt -0.629 1.673 45.616", "Si -1.359 2.328 49.338", "Si -0.726 4.088 46.264", "Si 1.271 2.216 44.217", "Si -7.225 8.032 47.266", "Pt -2.663 3.460 50.924", "Pt -0.738 1.535 51.614", "Si -0.713 4.076 52.271", "Si 1.212 2.151 50.268", "Si -5.304 6.164 43.248", "Pt -6.588 7.275 44.913", "Pt -3.220 6.843 47.955", "Pt -1.456 4.753 48.559", "Pt -4.482 5.524 45.602", "Si -5.206 6.178 49.341", "Si -4.583 7.931 46.271", "Si -2.589 6.084 44.184", "Si -3.366 4.184 47.254", "Pt -6.513 7.309 50.924", "Pt -4.588 5.385 51.614", "Si -4.563 7.926 52.271", "Si -2.638 6.001 50.268", "Si 3.721 7.425 43.234", "Pt 2.403 8.544 44.932", "Pt 5.759 8.137 47.958", "Pt -0.179 13.736 48.550", "Pt 4.503 6.796 45.611", "Si 3.771 7.464 49.333", "Si 4.417 9.225 46.250", "Si 6.384 7.394 44.240", "Si -2.087 13.147 47.251", "Pt 2.470 8.593 50.924", "Pt 4.395 6.668 51.614", "Si 4.420 9.209 52.271", "Si 6.345 7.284 50.268", "Si -0.153 11.248 43.218", "Pt -1.463 12.370 44.928", "Pt 1.918 11.993 47.953", "Pt 3.673 9.895 48.545", "Pt 0.664 10.649 45.604", "Si -0.075 11.312 49.335", "Si 0.545 13.060 46.258", "Si 2.549 11.231 44.235", "Si 1.765 9.302 47.255", "Pt -1.380 12.442 50.924", "Pt 0.545 10.517 51.614", "Si 0.570 13.059 52.271", "Si 2.495 11.134 50.268"]}, "notes_on_the_results": {"warnings": ["In r²SCAN the Fermi level of the clean cell lies at or past a band edge of Si. Carriers then limit the shift, which depends on the method's gap and the slab's thickness.", "In r²SCAN Al lies lower inside PtSi than on any site that was found at the interface."]}, "run_times": ["r²SCAN relaxation in our DFT code, 36 runs (313 to 314 atoms): 604 to 1,505 s each on 16 vCPUs (AMD EPYC).", "search of the dopant's sites with the learned potential PET-MAD (313 atoms): 1,658 s on 16 vCPUs (Intel Xeon).", "r²SCAN single point in our DFT code, 14 runs (2 to 313 atoms): 3 to 568 s each on 16 vCPUs (AMD EPYC).", "r²SCAN single point in our DFT code, 14 runs (313 atoms): 439 to 2,706 s each on 32 vCPUs (AMD EPYC).", "HSE06 single point in our DFT code, 12 runs (313 atoms): 331 to 681 s each on 60 vCPUs (AMD EPYC, Intel Xeon).", "run in our DFT code that needed a larger machine, 3 runs (313 atoms): 40 to 50 s each on 60 vCPUs (Intel Xeon).", "r²SCAN band edges of a bulk crystal in our DFT code, 2 runs (2 atoms): 5 s each on 16 vCPUs (AMD EPYC).", "HSE06 band edges of a bulk crystal in our DFT code (2 atoms): 7 s on 16 vCPUs (AMD EPYC)."]}